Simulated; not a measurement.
{"formula": "Ta3Ga2N", "space_group": "P4_132", "property": "orbital make-up of the electronic states", "method": {"name": "r²SCAN, with Löwdin's projections of the states", "program": "our DFT code", "known_error": "In our tests on 61 crystals, our DFT code and VASP agreed within 0.05 eV on a centre and 1 point on a share nine times in ten, but another choice of orbitals often changes a share by 10 to 60% of itself, and typically moves a centre by 0.1 eV, or by 0.3 for an early metal's d and 0.7 for a metal's p."}, "notes": ["Our DFT code projects the states on free atoms' orbitals, made orthogonal by Löwdin's method, and our own script averages over energy, so counts and shares are approximate.", "A shell's centre is the mean energy of the middle 80% of its filled states, over all its element's atoms, and its marks are the means around their 10% and 90% points. Its count includes its share of the bonds, so a formally empty shell has one too.", "What a shell has below the lowest energy that is counted, as in the 2s bands of N, O and F, is left out, so its count can be short.", "Energies are from the Fermi level, and states are counted down to −12 eV, or −17 for Ga 4s. A shell may have gaps between its marks, so its centre is a mean and needn't be a level. Weight in a distant band can pull a mark far out, and the centre too.", "Densities of states are of both spins, and are converged to about 5%, except beside narrow peaks and in dips. Those at the Fermi level are averaged over about 0.1 eV, so beside a steep edge they take in its tail.", "The rest of the states lies in shells that aren't named, such as most elements' outer s, or in no orbital, as between the atoms. Most metals' empty p shells aren't projected on, so their neighbours' counts and shares take in part of that weight.", "These states are calculated without spin–orbit coupling, which would split Ta 5d."], "values": {"filled_shells": {"Ta 5d": {"electrons_per_atom": 3.9, "centre_eV": -3.25, "lower_mark_eV": -7.4, "upper_mark_eV": -0.8}, "Ga 4s": {"electrons_per_atom": 0.9, "centre_eV": -8.33, "lower_mark_eV": -10.8, "upper_mark_eV": -3.6}, "Ga 4p": {"electrons_per_atom": 2.3, "centre_eV": -4.46, "lower_mark_eV": -8.7, "upper_mark_eV": -1.8}, "N 2p": {"electrons_per_atom": 4.1, "centre_eV": -6.46, "lower_mark_eV": -8.2, "upper_mark_eV": -3.9}}, "states_at_the_fermi_level_per_eV_per_atom": 0.26, "mean_states_per_eV_per_atom_in_ranges_from_the_fermi_level": {"−1.5 to 0 eV": 0.28, "−0.3 to 0 eV": 0.5, "0 to 0.3 eV": 0.28, "0 to 1.5 eV": 0.49}, "shares_at_the_fermi_level_percent": {"Ta 5d": 80, "Ga 4p": 9, "N 2p": 3, "Ga 4s": 2, "the rest": 6}, "states_at_the_fermi_level_per_eV_per_atom_of_its_element": {"Ta 5d": 0.42, "Ga 4s": 0.019, "Ga 4p": 0.069, "N 2p": 0.048}}, "structure": {"cell": {"a": 6.98}, "sites": [["Ta", "12d", 0.125, 0.2041, 0.4541], ["Ga", "8c", 0.0689, 0.0689, 0.0689], ["N", "4a", 0.375, 0.375, 0.375]], "relaxed_in": "r²SCAN", "starting_structure": "a calculated one from the Alexandria database"}, "ground_state": {"method": "r²SCAN", "program": "our DFT code", "energy_above_hull_meV_per_atom": 52, "magnetic_order": "none"}, "notes_on_the_results": {"notes": ["Within 1.5 eV of the Fermi level the density of states, per eV and atom and averaged over about 0.1 eV, is highest (0.70) at +1.35 eV. Within 1.5 eV of the Fermi level it is lowest (0.14) at −0.45 eV."]}, "run_times": {"this_property": ["Our DFT code, r²SCAN single point with density of states (24 atoms, 5×5×5 k-mesh, 10×10×10 k-mesh for the density of states): 65 s on 16 vCPUs (AMD EPYC)."]}}